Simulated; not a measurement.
{"formula": "Ti2Pt2AlSb", "space_group": "I-42d", "property": "Mössbauer parameters", "of": {"nucleus": "121Sb"}, "method": {"name": "r²SCAN", "program": "dft", "known_error": "In our tests its isomer shifts missed 16 measured ones by 0.5 mm/s on average, and its quadrupole couplings missed 83 measured ones of various elements, three of them Sb's, by 10% in the median."}, "notes": ["The parameters are for atoms at rest. Velocities are for the γ ray of 37.13 keV. The coupling is eQVzz, for the ground level's tabulated quadrupole moment Q of −543 mb (Stone, IAEA, INDC(NDS)-0833, 2021).", "The isomer shift is against InSb, from the density at the nucleus by a straight line that is fitted to the measured shifts of 16 sites. In our tests that line put InSb itself at +0.47 mm/s, and not at zero. How well it ranks similar crystals hasn't been tested.", "Spin–orbit coupling is left out, which can move the gradients at and beside Pt and Sb. In our tests it moved some heavy elements' by next to nothing, and Bi's in Bi₂Se₃ by over half.", "The remaining notes are on the crystal's structure and ground state.", "In an intermetallic compound, boride, carbide or silicide of a transition metal, the gap in r²SCAN can be too wide as well as too narrow.", "With spin–orbit coupling a gap in r²SCAN is usually too narrow, so it needn't be nearer the real one than the gap without."], "structure": {"cell": {"a": 6.091, "c": 12.174}, "sites": [["Ti", "8c", 0, 0, 0.2446], ["Pt", "8d", 0.2363, 0.25, 0.125], ["Al", "4a", 0, 0, 0], ["Sb", "4b", 0, 0, 0.5]], "relaxed_in": "r²SCAN", "starting_structure": "a calculated one from the Open Quantum Materials Database"}, "values": {"sites": {"Sb": {"isomer_shift_mm_per_s": 2.28, "quadrupole_coupling_mm_per_s": -0.42, "Vzz_1e21_V_per_m2": 0.95, "asymmetry": 0, "Vzz_axis": "along c"}}}, "ground_state": {"method": "r²SCAN", "program": "dft", "energy_above_hull_meV_per_atom": 0, "magnetic_order": "none"}, "notes_on_the_results": {"notes": ["By Löwdin's projections, Sb's valence shell holds 1.60 s and 3.75 p electrons, of which the p orbital along the axis of Vzz holds 1.26 electrons, and the two across it 1.25 each on average. These counts move charge from anions to cations, so they compare only between sites with like neighbours, and to about 0.03 electron. In our tests an imbalance of under 0.2 electron followed the gradient poorly. In a few test crystals an s electron was worth about −19 mm/s of shift, and a p electron +1."]}, "run_times": {"this_property": ["r²SCAN single point with electric field gradients (12 atoms, 200 k-points): 29 s on 4 vCPUs (AMD EPYC).", "r²SCAN single point (12 atoms, 200 k-points): 26 s on 4 vCPUs (AMD EPYC).", "Together these used 3.7 vCPU-minutes."]}}